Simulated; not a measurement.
{"formula": "La2MgIr2Al", "space_group": "Ibam", "property": "plasma frequency and Fermi velocity", "method": {"name": "r²SCAN", "program": "The DFT code and BoltzTraP2 26.3.1", "known_error": "In our tests on 28 metals, its plasma frequencies missed the measured ones by 13% in the median and were mostly too high, most of all in the magnets Fe and FeSn, at 1.7 and 2.6 times the measured."}, "notes": ["BoltzTraP2 interpolated the bands from 2325 irreducible k-points. The sums over the Fermi surface are at 300 K, without spin–orbit coupling. The plasma frequency is Drude's, unscreened. All electrons are taken to have one mean free path λ, which isn't calculated. Correlations that make electrons heavier are left out."], "structure": {"cell": {"a": 5.847, "b": 15.353, "c": 5.891}, "sites": [["La", "8j", 0.2443, 0.1685, 0], ["Mg", "4a", 0, 0, 0.25], ["Ir", "8j", 0.2286, 0.3892, 0], ["Al", "4b", 0.5, 0, 0.25]], "relaxed_in": "r²SCAN", "starting_structure": "a calculated one from the Alexandria database"}, "values": {"plasma_frequency_eV": 3.49, "rms_fermi_velocity_1e5_m_per_s": 4.1, "resistivity_times_mean_free_path_1e-16_ohm_m2": 17.6, "lowest_plasma_frequency_eV": 2.0, "highest_plasma_frequency_eV": 4.1, "resistivity_times_mean_free_path_along_best_axis_1e-16_ohm_m2": 12.9, "resistivity_times_mean_free_path_along_worst_axis_1e-16_ohm_m2": 52.3}, "ground_state": {"method": "r²SCAN", "program": "dft", "energy_above_hull_meV_per_atom": 36, "magnetic_order": "none"}, "notes_on_the_results": {"notes": ["The plasma frequency is 4.10 eV along c, 3.98 along a and 2.00 along b, with a root mean square of 3.49. On their own k-mesh, these sums have 0.61 states per eV and atom at the Fermi level.", "The resistivity times λ is 12.9 × 10⁻¹⁶ Ω m² along c, 13.5 along a and 52.3 along b, with a harmonic mean of 17.6."]}, "run_times": {"this_property": ["r²SCAN single point with band energies, 10 runs (12 atoms, 200 k-points): from 12 s (bands at 152 k-points) to 73 s (bands at 980 k-points) on 16 vCPUs, summing to 7.3 min.", "BoltzTraP2, band interpolation and Boltzmann transport, 5 runs (12 atoms, 7 bands): from 3 s (152 irreducible k-points) to 24 s (2,325 irreducible k-points) on 4 vCPUs (Intel Xeon), summing to 41 s.", "Together these used 2.0 vCPU-hours."]}}